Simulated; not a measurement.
{"formula": "PbClF", "space_group": "Pnma", "property": "band gap", "method": {"name": "HSE06, without phonons or spin–orbit coupling, but for the values that name the coupling", "program": "dft", "known_error": "In our tests on ten halides of Tl or Pb, HSE06 without spin–orbit coupling missed the measured gap by 0.3 eV on average, either way."}, "notes": ["HSE06's band edges were sought on its k-mesh, at points where the ground state's bands lie at or near their edges, and where its own levels pointed to a narrower gap. So a place that symmetry doesn't fix is usually taken from those bands, and is only rough.", "The change that spin–orbit coupling makes to the gap is from HSE06 made self-consistent with it.", "In our tests on five halides of Tl or Pb, HSE06's gap with the coupling was 0.4 to 1.0 eV narrower than the measured one.", "Coordinates of k are in the reciprocal axes of the conventional cell."], "caution": "The crystal's structure or ground state is in some doubt; see the notes after the results.", "structure": {"cell": {"a": 7.162, "b": 4.095, "c": 8.575}, "sites": [["Pb", "4c", 0.2069, 0.25, 0.099], ["Cl", "4c", 0.4637, 0.25, 0.8239], ["F", "4c", 0.3761, 0.25, 0.4538]], "relaxed_in": "r²SCAN", "starting_structure": "a calculated one from the Alexandria database"}, "values": {"band_gap_eV": 4.78, "gap_type": "indirect", "valence_top_at": "near k = (0, 0.44, 0)", "conduction_bottom_at": "zone-boundary point k = (0.5, 0, 0.5)", "least_direct_gap_eV": 5.16, "least_direct_gap_at": "zone-boundary point k = (0, 0.5, 0.5)", "band_gap_with_spin_orbit_eV": 4.36, "least_direct_gap_with_spin_orbit_eV": 4.6}, "measured": ["Measured on PbClF (P4/nmm): band gap 5.2 eV (single crystal, reflection spectroscopy).", "Measured on PbClF (P4/nmm): optical gap 4.59 eV (single crystal, transmission edge)."], "ground_state": {"method": "r²SCAN", "program": "dft", "energy_above_hull_meV_per_atom": 15, "band_gap_eV": 4.18, "band_gap_with_spin_orbit_eV": 3.75, "magnetic_order": "none"}, "notes_on_the_results": {"notes": ["The remaining notes are on the crystal's structure and ground state.", "The crystal lies 15 meV per atom above another structure of this formula, a measured one (COD 1536802) in space group P4/nmm."]}, "run_times": {"this_property": ["HSE06 single point with band energies, 2 runs (12 atoms): 15 s (16 k-points, bands at 5 k-points) and 29 s (45 k-points, bands at 9 k-points) on 16 vCPUs (Intel Xeon).", "HSE06+SOC single point with band energies (12 atoms, 16 k-points, bands at 5 k-points): 1.7 min on 16 vCPUs (Intel Xeon).", "Together these used 38 vCPU-minutes."]}}